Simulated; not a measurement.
{"formula": "ZrGeO4", "space_group": "I4_1/a", "property": "relaxed structure and ground state", "method": {"name": "r²SCAN+D3", "program": "dft", "in_general": "The crystal is relaxed with density functional theory in a plane-wave PAW code, using r²SCAN+D3, with spin. That is r²SCAN, a meta-GGA functional, with the D3(BJ) correction for dispersion forces. DFT starts from a learned potential's guess (PET-MAD or PET-OMat) where that lies near the starting structure, and from the starting structure too where the guess goes far. A few collinear magnetic orders are tried wherever a moment survives, and the relaxation keeps the starting symmetry unless such an order lowers it. All this is at 0 K, for perfectly ordered crystals, without zero-point energy, spin–orbit coupling or a Hubbard U. D3 adds an attraction between pairs of atoms, whose strength goes by their elements and their numbers of neighbours. It is used with Becke–Johnson damping and without its three-body term. D4 has one, but its pair terms differ too, since they depend on charges and have other fitted numbers. In the binding between layers, chains or molecules, that difference outweighed the triples in about half of 38 crystals that we compared. For some elements the pairs' strength can change abruptly with the number of neighbours, which put steps of up to 75 meV per atom in the energies of their measured crystals as we scaled the cells. Such steps turned up with Cr, Mn, Fe, Co, Ni, Ge, Mo, Tc, Ru, Pd, In, Sn, W, Re, Tl and Pb, though seldom with some of them."}, "notes": ["The dispersion term of r²SCAN+D3 can change abruptly with an atom's number of neighbours. As we scaled measured crystals' cells, this put steps of up to 5 meV per atom in the energies of some with Ge. We didn't check this crystal or its elements' references for such a step. One could make its cell and energy wrong."], "values": {"volume_Å3_per_atom": 10.4, "density_g_per_cm3": 6.06, "formation_energy_eV_per_atom": -2.844, "band_gap_eV": 4.64, "least_direct_gap_eV": 4.76, "magnetic_order": "none"}, "structure": {"origin_choice": 2, "cell": {"a": 4.863, "c": 10.557}, "sites": [["Zr", "4a", 0, 0.25, 0.125], ["Ge", "4b", 0, 0.25, 0.625], ["O", "16f", 0.1721, 0.0163, 0.2931]], "relaxed_in": "r²SCAN+D3", "starting_structure": "a measured one from the Crystallography Open Database", "before_relaxation": {"space_group": "I4_1/a", "origin_choice": 2, "cell": {"a": 4.866, "c": 10.55}, "sites": [["Zr", "4a", 0, 0.25, 0.125], ["Ge", "4b", 0, 0.25, 0.625], ["O", "16f", 0.1726, 0.0164, 0.2928]]}}, "measured": ["Measured at an unlisted temperature: a = 4.866 Å and c = 10.550 Å (Ennaciri et al., Materials Research Bulletin 19, 793, 1984; COD 1542115). The relaxed volume is 0.1% smaller. In the measured cell, the relaxed fractional coordinates put every atom within 0.01 Å of its measured place."], "notes_on_the_results": {"notes": ["Relaxed ZrGeO₄: space group I4_1/a, 12 atoms in the primitive cell, 10.40 Å³ per atom, 6.06 g/cm³", "Neighbours: Zr has 8 O (4 at 2.14 and 4 at 2.27 Å) [ZrO₈ triangular dodecahedron]. Ge has 4 O at 1.77 Å [GeO₄ tetrahedron, angles 104 to 121°]. O has 1 Ge at 1.77 Å and 2 Zr at 2.14 and 2.27 Å. The shortest Zr–Ge distance is 3.44 Å, Zr–Zr 3.59 Å and Ge–Ge 3.59 Å.", "Formation energy: −2.844 eV per atom, from ω-Zr (space group P6/mmm; r²SCAN+D3 puts this form 16 meV per atom lower than hcp Zr), Ge (space group Fd-3m) and O₂ molecules.", "Magnetism: no moments survive from a start with parallel spins.", "Band gap (r²SCAN+D3): 4.64 eV, indirect, from Γ to a point near k = (0.55, 0.13, 0.02). The least direct gap is 4.76 eV, at a point near k = (0.58, 0.1, 0.04). Here k is in the reciprocal axes of the conventional cell."]}, "run_times": {"this_calculation": ["r²SCAN+D3 single point, 2 runs (12 atoms): 10 s (75 k-points, spin-polarised) and 22 s (288 k-points) on 4 vCPUs (Intel Xeon).", "r²SCAN+D3 relaxation (12 atoms, 75 k-points, 5 steps): 15 s on 4 vCPUs (Intel Xeon).", "r²SCAN+D3 single point with band energies, 3 runs (12 atoms, 75 k-points): from 8 s (bands at 19 k-points) to 23 s (bands at 81 k-points) on 4 vCPUs (Intel Xeon), summing to 41 s.", "s-dftd3, D3 dispersion energies at several volumes (12 atoms): 2 s on 4 vCPUs (AMD EPYC).", "Together these used 6.0 vCPU-minutes."]}}